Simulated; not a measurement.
{"formula": "MgGeO3", "space_group": "Cmcm", "property": "point defect", "of": {"defect": "Al on Ge's site"}, "method": {"name": "HSE06 supercell at one k-point, with the atoms held where r²SCAN left them after a search in PBEsol, and corrected for its size", "program": "VASP 6.6.1, with our DFT code for the band gap and the permittivities, and pydefect 0.10.1 for the correction", "known_error": "Only two deep acceptors' levels were checked, which were 0.06 and 0.13 eV deeper than measured; it binds localised holes less deeply than our study in r²SCAN, by up to 2 eV in the widest gaps."}, "notes": ["Charges from +1 to −1 were calculated, in a supercell of 120 atoms whose images lie 10.9 Å apart. There, at one mean-value k-point, away from Γ, VASP relaxed ten defect structures with PBEsol, and then, with r²SCAN, the best at each charge that the defect held. A relaxation stops, often at its first step in the second functional, once it is predicted to gain under 4 meV more in the first or 8 meV in the second, and that gain is counted. One that runs out of steps may have up to 50 meV left. The size correction (after Kumagai and Oba) uses a static permittivity of 11 to 36 by axis.", "This Al has no valence electron left to give once the defect's charge is −1, so at +1 the further holes are on the host's atoms. Only the nearest neighbours are listed, so longer bonds may be left out.", "The remaining notes are on the crystal's structure and ground state.", "The gap in r²SCAN is typically 20 to 30% too narrow, by our tests."], "caution": "Some of these results are doubtful; see the notes after them.", "values": {"host_band_gap_eV": 4.73, "stable_charges": [1, 0, -1], "further_charges_may_be_stable": true, "transition_levels": [{"charges": "+1/0", "above_valence_band_eV": 0.29, "below_conduction_band_eV": 4.44}, {"charges": "0/-1", "above_valence_band_eV": 0.89, "below_conduction_band_eV": 3.84}]}, "structure": {"cell": {"a": 2.809, "b": 9.342, "c": 6.931}, "sites": [["Mg", "4c", 0, 0.26, 0.25], ["Ge", "4a", 0, 0, 0], ["O", "4c", 0, 0.9169, 0.25], ["O", "8f", 0, 0.3691, 0.5599]], "relaxed_in": "r²SCAN", "starting_structure": "a calculated one from the Materials Project"}, "ground_state": {"method": "r²SCAN", "program": "our DFT code", "energy_above_hull_meV_per_atom": 140, "magnetic_order": "none"}, "notes_on_the_results": {"notes": ["VASP then ran HSE06 on three of the defect's structures and on the perfect cell, with the atoms held. Those are the states that were stable in r²SCAN or might become so, and the hybrid hasn't tested any other charge. The valence-band top is the perfect cell's highest level, moved by r²SCAN's step from its k-point to the true top, and the gap of 4.7 eV is HSE06's by our DFT code.", "As the Fermi level rises through the gap, the defect's charge goes from +1 to 0, then −1. (+1/0) lies 0.29 eV above the valence-band top and 4.44 eV below the conduction-band bottom. (0/−1) lies 0.89 eV above the valence-band top and 3.84 eV below the conduction-band bottom.", "Counting from the valence-band top, the study from r²SCAN's energies, in the same gap, has (0/−1) at 1.42 eV. That study's energy at a charge of 0 isn't plain r²SCAN's, whose self-interaction tends to spread a carrier. The trapped hole's energy is taken from its orbital, as calculated in the same structure without that carrier.", "At a charge of −1, it has 6 O at 1.89 to 1.92 Å, where Ge had 6 O at 1.91 Å. At a charge of 0, with one unpaired electron and 86% of the atoms' spin on two O, it has 6 O at 1.88 to 2.00 Å, where Ge had 6 O at 1.91 Å. At a charge of +1, it has 6 O at 1.77 to 1.96 Å, where Ge had 6 O at 1.91 Å, and lies 0.3 Å off the site, and one O atom has moved 0.7 Å off its site, and two O have formed a bond of 1.58 Å.", "At a charge of +1, HSE06 leaves a force of 1.2 eV/Å, net of any in the perfect cell, on an atom, so that state might gain up to some tenths of an eV by relaxing. With self-interaction taken out, the study in r²SCAN traps a hole 1.42 eV from the valence-band top, at a charge of 0. Methods can differ by half an eV or more on such a carrier, even on one structure.", "No starting structure put a second hole into the first one's distortion, so a state with two may lie lower than any here, which would deepen its level or add one.", "In the study in r²SCAN, the last hole at a charge of +1 is bound hardly more deeply, if at all, than one that traps itself in the perfect crystal, which gains 0.98 eV with its self-interaction avoided. So it may belong or pass to the host, and that charge may not be stable. HSE06 often makes so wide a gap too narrow, by a few tenths of an eV or, in the widest, by over 2 eV, so levels may lie further from one edge or both than is given, and one just inside the true gap may be missed.", "The remaining notes are on the crystal's structure and ground state.", "The crystal lies 140 meV per atom above another structure of this formula, a measured one (COD 9000963) in space group C2/c."]}, "run_times": {"this_property": ["Our DFT code, r²SCAN single point (10 atoms, 120 k-points): 8 s on 4 vCPUs (AMD EPYC).", "Our DFT code, HSE06 single point with band energies (10 atoms, 81 k-points, bands at 4 k-points): 24 s on 16 vCPUs (AMD EPYC).", "Our DFT code, r²SCAN single point with band energies (10 atoms, 300 k-points, bands at 4 k-points): 18 s on 4 vCPUs (AMD EPYC).", "Our DFT code, r²SCAN DFPT Γ-point phonons, permittivity and Born charges with their ground state (10 atoms, 120 k-points, further k-points of its own for the field's response): 12 s on 16 vCPUs (AMD EPYC).", "pydefect, finite-size charge corrections, 16 runs: 2 to 4 s each on 4 vCPUs (AMD EPYC), summing to 42 s.", "Its runs, timed or not, include those on the perfect crystal, and the semilocal search for the defect's structures."]}}